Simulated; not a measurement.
{"formula": "Ag3PO4", "space_group": "R3c", "property": "electronic permittivity and Born charges", "method": {"name": "HSE06 perturbation theory, with the ions held, on the structure from r²SCAN", "program": "dft", "known_error": "In our tests of HSE06 on 19 crystals without moments, the electronic permittivity was typically 2% from the measured one, and at worst 35% too low."}, "notes": ["The indices and the reflectance, at normal incidence, hold well below the gap and above the vibrations, and the polarisability is by Clausius and Mossotti's relation. A single permittivity is a mean over directions, and the single index and the reflectance follow from the mean electronic permittivity. The principal indices are listed lowest first, and the birefringence is their spread.", "Tensors have x along a and y in the plane of a and b, and a Born tensor is that of the atom at its site's listed position, with a row for each direction of the field. An element's sites are numbered in the structure's order.", "The structure's stability wasn't tested in HSE06.", "The remaining notes are on the crystal's structure and ground state.", "r²SCAN puts Cu's and Ag's filled d levels too high, so such a compound's gap is typically 0.8 to 1.5 eV too narrow, and can close."], "caution": "Some of these results are doubtful; see the notes after them.", "structure": {"cell": {"a": 8.51, "c": 10.457}, "sites": [["Ag", "18b", 0.0337, 0.2652, 0], ["P", "6a", 0, 0, 0.2318], ["O", "6a", 0, 0, 0.0815], ["O", "18b", 0.087, 0.1984, 0.2785]], "relaxed_in": "r²SCAN", "starting_structure": "a calculated one from the Alexandria database"}, "values": {"electronic_permittivity": 3.73, "refractive_index": 1.93, "principal_refractive_indices": [1.931, 1.931, 1.935], "birefringence": 0.005, "reflectance_below_the_gap": 0.101, "electronic_polarisability_Å3_per_formula_unit": 12.4, "electronic_permittivity_tensor": [[3.73, 0, 0], [0, 3.73, 0], [0, 0, 3.75]], "born_charges_e": [{"site": "Ag", "mean": 1.33, "tensor": [[1.15, -0.13, -0.22], [-0.2, 1.51, -0.2], [-0.18, -0.28, 1.32]]}, {"site": "P", "mean": 3.49, "tensor": [[3.48, -0.15, 0], [0.15, 3.48, 0], [0, 0, 3.53]]}, {"site": "O1", "mean": -1.85, "tensor": [[-1.49, 0.03, 0], [-0.03, -1.49, 0], [0, 0, -2.59]]}, {"site": "O2", "mean": -1.87, "tensor": [[-1.53, 0.13, 0.12], [0.06, -2.46, -0.37], [0.06, -0.37, -1.63]]}]}, "measured": ["Measured on Ag3PO4 (cubic H2_1, P-43n): refractive index 1.975 (at 589 nm).", "Measured on Ag3PO4 (P-43n): refractive index 1.975 (powder, at 589 nm, grain immersion in index oils)."], "ground_state": {"method": "r²SCAN", "program": "dft", "energy_above_hull_meV_per_atom": 10, "magnetic_order": "none"}, "notes_on_the_results": {"notes": ["Where the gap without exact exchange is narrow or closed, as it is here, HSE06's electronic permittivity can be far off.", "The remaining notes are on the crystal's structure and ground state.", "The crystal lies 10 meV per atom above another structure of this formula, one built by analogy with a form of Ag₃VO₄, in space group C2/c."]}, "run_times": {"this_property": ["HSE06 single point (16 atoms, 54 k-points): 29 s on 16 vCPUs (AMD EPYC).", "HSE06 DFPT permittivity and Born charges with their ground state (16 atoms, 54 k-points, further k-points of its own for the field's response): 75 s on 32 vCPUs (AMD EPYC).", "Together these used 48 vCPU-minutes."]}}